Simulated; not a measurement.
{"formula": "CaYAsSe", "space_group": "R3m", "property": "electric field gradients and quadrupole couplings", "method": {"name": "r²SCAN+rVV10", "program": "dft", "known_error": "In our tests on 74 crystals, 83 quadrupole couplings of various elements lay typically 10% from the measured ones, and within 25% four times in five, though small ones can be far off."}, "notes": ["The gradients are for atoms at rest. Vzz is the tensor's principal value of largest size. A coupling is the size of eQVzz/h, for the isotope's tabulated quadrupole moment Q (Stone, IAEA, INDC(NDS)-0833, 2021)."], "caution": "The crystal's structure or ground state is in some doubt; see the notes after the results.", "values": {"sites": {"Ca": {"Vzz_1e21_V_per_m2": 0.0}, "Y": {"Vzz_1e21_V_per_m2": 0.87, "asymmetry": 0.0}, "As": {"Vzz_1e21_V_per_m2": 1.59, "asymmetry": 0.0, "Vzz_axis": "along c", "isotope": "75As", "quadrupole_coupling_size_MHz": 11.9, "highest_NQR_line_MHz": 5.97}, "Se": {"Vzz_1e21_V_per_m2": -1.44, "asymmetry": 0.0}}}, "structure": {"cell": {"a": 4.145, "c": 20.466}, "sites": [["Ca", "3a", 0, 0, 0], ["Y", "3a", 0, 0, 0.4921], ["As", "3a", 0, 0, 0.7506], ["Se", "3a", 0, 0, 0.2446]], "relaxed_in": "r²SCAN+rVV10", "starting_structure": "a calculated one from the Alexandria database"}, "ground_state": {"method": "r²SCAN+rVV10", "program": "dft", "energy_above_hull_meV_per_atom": 79, "magnetic_order": "none"}, "notes_on_the_results": {"notes": ["By Löwdin's projections, As's p orbital along the axis of Vzz holds 1.40 electrons, and the two across it 1.40 each on average. These counts move charge from anions to cations, so they compare only between sites with like neighbours, and to about 0.03 electron. In our tests an imbalance of under 0.2 electron followed the gradient poorly.", "At Ca, Vzz is under 0.005 in size, and is counted as zero.", "The remaining notes are on the crystal's structure and ground state.", "At its size, the gap in r²SCAN+rVV10 is typically 20 to 40% too narrow, by our tests, and can be under half the real one."]}, "run_times": {"this_property": ["r²SCAN+rVV10 single point with electric field gradients (4 atoms, 392 k-points): 9 s on 4 vCPUs (AMD EPYC).", "r²SCAN+rVV10 single point (4 atoms, 392 k-points): 10 s on 4 vCPUs (AMD EPYC).", "Together these used 76 vCPU-seconds."]}}